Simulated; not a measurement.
{"material": "amorphous Al₃₄Nb₁₁Te₅₅ oxide", "family": "optical oxide films and glasses", "design": {"base": "Te", "second": "Nb", "second_percent": 11, "third": "Al", "third_percent": 34, "fourth": null, "fourth_percent": 0}, "nominal_atomic_percent": {"Al": 11.79, "Nb": 3.81, "O": 65.34, "Te": 19.06}, "method": "One cell of this glass, which learned potentials quenched from the melt and DFT then relaxed. One cell's values scatter about the glass's. Springs kept the hot anions from pairing. So fast a quench leaves more disorder than a real glass has, and the composition may really crystallise or unmix. VASP then calculated the cells in r²SCAN+rVV10 at one k-point, without spin. A cell counts as relaxed if no force is over 0.15 eV/Å. A learned potential proposes how the ions follow a strain or a field, and directions in which it slides are pinned. That can leave one cell's modulus a fifth too high. The moduli are Voigt's averages, an upper bound. Neighbours are counted within 1.32 times the cation's usual distance to its three nearest anions, and their means are over the cations. The mean bond length averages each kind of bond's median. The formation energy is from the elements' crystals and molecules, whose runs had their own cutoff and k-meshes, with no correction. The electrons' responses are plain r²SCAN's. The spectrum is of independent electrons on a finer mesh, with the empty bands raised by HSE06's shift. Tauc's line is fitted where α is 30,000 to 200,000 per cm, and no gap is given where it ends well below the cells' lowest transitions. The index is at 633 nm, from ε∞ in a finite field, with that spectrum's dispersion.", "check_against_measurements": {"summary": "Against measurements on dense films and bulk glasses of oxides and oxynitrides, this method's mean error, and its root-mean-square error in a change, were: density 1% low and 5% (45 cases); Young's modulus 18% low and 21% (29 cases); index 1% high and 3% (34 cases); dielectric constant κ 3% low and 37% (76 cases); Tauc gap 13% low and 23% (31 cases, and 1 with no value). Over amorphous materials of all sorts, they were 1% high and 2% for 50 bond lengths, and 1% high and 13% for 53 coordination numbers. No formation energy or thermal conductivity was compared.", "properties": {"density": {"bar": "met", "least_change_taken_as_resolved": "12%"}, "Young's modulus": {"bar": "missed, with an error in a change of 21% (23% among films), against a bar of 11% and 64% for predicting no change", "least_change_taken_as_resolved": "26%"}, "refractive index": {"bar": "missed, with an error in a change of 4.1% among films, against a bar of 3.5% and 19% for predicting no change", "least_change_taken_as_resolved": "7%"}, "dielectric constant κ": {"bar": "missed, with an error in a change of 37% (45% among films), against a bar of 15% and 90% for predicting no change", "least_change_taken_as_resolved": "57%"}, "Tauc gap": {"bar": "missed, with an error in a change of 23%, against a bar of 9% and 39% for predicting no change", "least_change_taken_as_resolved": "26%"}, "mean bond length": {"bar": "missed, with an error in a change of 2.7% among films, against a bar of 2% and 22% for predicting no change", "least_change_taken_as_resolved": "4%"}, "mean coordination number": {"bar": "missed, with an error in a change of 13% (15% among films), against a bar of 10% and 69% for predicting no change", "least_change_taken_as_resolved": "17%"}}}, "atoms_in_the_cell": {"Al": 12, "Nb": 4, "O": 66, "Te": 19}, "density_g_per_cm3": 4.797, "youngs_modulus_gpa": 56.776, "mean_coordination": 4.086, "mean_bond_length_angstrom": 1.882, "formation_energy_ev_per_atom": -1.973, "static_dielectric_constant": 14.715, "refractive_index": 2.017, "tauc_gap_ev": 3.83, "bulk_modulus_gpa": 34.905, "shear_modulus_gpa": 23.1, "electronic_dielectric_constant": 3.873, "hse06_gap_between_levels_at_gamma_ev": 3.909, "failures": [], "structure_from_the_learned_potential": {"cubic_cell_side_angstrom": 11.22, "positions_angstrom": {"Al": [[4.247, 0.159, 10.418], [6.923, 8.853, 5.106], [10.621, 5.232, 8.47], [2.999, 1.461, 4.319], [1.649, 9.16, 11.031], [6.82, 3.771, 5.95], [3.248, 2.014, 1.537], [2.342, 6.374, 1.009], [7.631, 5.102, 8.374], [9.536, 4.868, 11.077], [5.155, 3.807, 3.141], [1.241, 0.453, 8.633]], "Nb": [[6.446, 1.827, 8.45], [9.299, 7.816, 1.529], [0.771, 9.285, 5.819], [0.428, 0.656, 0.869]], "O": [[1.418, 7.54, 0.177], [10.473, 8.87, 2.6], [4.381, 8.304, 8.388], [7.487, 2.077, 6.31], [0.704, 9.632, 9.587], [7.113, 10.505, 5.65], [3.329, 9.484, 10.649], [7.332, 7.751, 0.818], [1.833, 7.949, 6.934], [1.451, 4.894, 1.283], [7.768, 5.059, 6.601], [9.84, 6.137, 1.123], [4.882, 8.518, 1.442], [7.935, 0.66, 8.735], [1.601, 10.708, 7.057], [8.977, 5.443, 9.443], [6.227, 8.99, 3.526], [6.069, 2.735, 1.892], [1.2, 10.227, 1.118], [9.759, 8.667, 11.055], [10.034, 0.247, 11.106], [3.58, 4.066, 9.003], [5.058, 5.047, 1.807], [3.615, 5.831, 6.914], [5.317, 1.528, 9.84], [8.24, 7.368, 3.146], [1.599, 2.589, 4.734], [7.112, 3.503, 8.863], [6.294, 6.277, 8.557], [10.463, 3.332, 0.376], [8.339, 8.126, 5.877], [7.678, 1.388, 0.417], [3.164, 0.254, 8.835], [10.607, 9.308, 7.355], [1.302, 2.176, 7.801], [10.941, 10.62, 4.997], [5.672, 10.217, 10.412], [3.813, 2.552, 3.143], [0.005, 5.232, 10.179], [4.264, 4.955, 4.323], [3.659, 6.038, 11.043], [3.585, 3.266, 0.356], [5.359, 3.408, 6.969], [3.731, 0.517, 0.835], [4.207, 11.14, 4.096], [1.433, 2.265, 1.408], [5.693, 7.909, 6.002], [6.502, 3.599, 4.279], [2.891, 6.905, 2.596], [1.104, 5.378, 7.785], [10.159, 3.583, 7.963], [1.509, 5.46, 4.566], [2.19, 9.307, 4.512], [3.328, 1.347, 6.067], [9.954, 6.508, 7.353], [7.953, 4.23, 0.508], [10.961, 7.801, 5.142], [10.702, 3.983, 5.357], [10.59, 0.639, 8.261], [5.455, 0.589, 7.306], [8.857, 9.539, 8.964], [8.356, 10.092, 1.757], [10.451, 0.572, 2.514], [8.111, 1.006, 3.748], [2.017, 0.502, 3.106], [1.134, 0.938, 10.366]], "Te": [[4.969, 8.488, 10.756], [9.529, 10.451, 3.455], [3.49, 3.81, 7.197], [7.918, 2.787, 1.73], [8.265, 10.837, 11.208], [3.076, 10.157, 2.946], [3.17, 6.451, 4.394], [6.629, 0.991, 4.902], [4.874, 4.552, 11.195], [10.468, 8.423, 9.219], [6.32, 7.433, 2.437], [9.163, 10.816, 7.53], [1.033, 3.74, 11.04], [6.147, 8.01, 7.833], [3.702, 10.957, 6.999], [0.624, 3.905, 3.843], [9.457, 6.626, 5.555], [10.933, 2.375, 6.797], [2.422, 6.683, 8.188]]}}, "structure_relaxed_by_dft": {"cubic_cell_side_angstrom": 11.307, "positions_angstrom": {"Al": [[4.281, 0.221, 10.446], [6.987, 8.955, 5.217], [10.683, 5.277, 8.528], [3.05, 1.464, 4.309], [1.658, 9.213, 11.117], [6.819, 3.805, 6.009], [3.287, 2.05, 1.489], [2.315, 6.41, 0.983], [7.687, 5.119, 8.425], [9.603, 4.899, 11.136], [5.203, 3.804, 3.131], [1.236, 0.464, 8.716]], "Nb": [[6.51, 1.837, 8.489], [9.336, 7.873, 1.522], [0.794, 9.361, 5.928], [0.476, 0.629, 0.896]], "O": [[1.4, 7.588, 0.156], [10.531, 8.906, 2.616], [4.396, 8.27, 8.463], [7.474, 2.104, 6.379], [0.69, 9.703, 9.694], [7.171, 10.616, 5.75], [3.337, 9.538, 10.738], [7.362, 7.876, 0.854], [1.857, 8.009, 7.02], [1.433, 4.921, 1.254], [7.812, 5.063, 6.656], [9.889, 6.217, 1.043], [4.975, 8.728, 1.49], [7.993, 0.646, 8.742], [1.603, 10.793, 7.147], [9.038, 5.452, 9.5], [6.391, 9.098, 3.596], [6.172, 2.737, 1.921], [1.218, 10.27, 1.126], [9.804, 8.761, 11.127], [10.139, 0.246, 11.223], [3.548, 4.134, 9.065], [5.173, 5.065, 1.804], [3.585, 5.845, 6.948], [5.377, 1.564, 9.888], [8.284, 7.356, 3.115], [1.685, 2.64, 4.702], [7.193, 3.501, 8.901], [6.362, 6.309, 8.616], [10.541, 3.375, 0.393], [8.44, 8.213, 5.906], [7.791, 1.404, 0.443], [3.18, 0.286, 8.891], [10.711, 9.395, 7.448], [1.285, 2.18, 7.864], [11.07, 10.649, 5.012], [5.671, 10.322, 10.456], [3.874, 2.527, 3.105], [11.301, 5.234, 10.241], [4.206, 4.945, 4.256], [3.686, 6.094, 11.171], [3.638, 3.348, 0.369], [5.363, 3.483, 7.055], [3.723, 0.565, 0.753], [4.234, 11.22, 4.116], [1.462, 2.271, 1.399], [5.774, 7.971, 6.086], [6.478, 3.614, 4.343], [2.904, 6.95, 2.561], [1.065, 5.469, 7.822], [10.253, 3.607, 8.046], [1.457, 5.476, 4.441], [2.25, 9.384, 4.621], [3.301, 1.324, 6.079], [9.992, 6.565, 7.422], [8.027, 4.231, 0.483], [11.065, 7.867, 5.241], [10.872, 3.958, 5.462], [10.66, 0.635, 8.344], [5.435, 0.643, 7.352], [8.947, 9.621, 9.023], [8.451, 10.196, 1.785], [10.59, 0.513, 2.549], [8.297, 1.055, 3.913], [2.026, 0.47, 3.143], [1.134, 0.914, 10.457]], "Te": [[4.994, 8.621, 10.896], [9.661, 10.499, 3.495], [3.497, 3.853, 7.266], [8.005, 2.821, 1.722], [8.379, 10.939, 0.034], [3.072, 10.209, 3.046], [3.132, 6.438, 4.342], [6.745, 0.997, 4.935], [4.909, 4.635, 11.288], [10.547, 8.513, 9.32], [6.371, 7.571, 2.486], [9.255, 10.893, 7.601], [1.006, 3.763, 11.118], [6.159, 8.043, 7.933], [3.719, 11.076, 7.058], [0.586, 3.866, 3.877], [9.562, 6.724, 5.62], [10.994, 2.385, 6.892], [2.424, 6.713, 8.243]]}}, "run_times": ["melt and quench on the learned potential PET-MAD-S 1.6 (with VASP's single points, to correct its pressure), 6 runs (101 to 104 atoms): 7,032 to 11,407 s each on 4 vCPUs (AMD EPYC).", "r²SCAN+rVV10 relaxation in VASP, 6 runs (101 to 104 atoms): 353 to 2,153 s each on 16 vCPUs (AMD EPYC, Intel Xeon).", "r²SCAN response to a field in VASP, 4 runs (101 to 104 atoms): 1,517 to 3,493 s each on 16 vCPUs (AMD EPYC).", "r²SCAN+rVV10 force constants in VASP, 4 runs (101 to 104 atoms): 513 to 910 s each on 16 vCPUs (AMD EPYC, Intel Xeon).", "r²SCAN+rVV10 elastic constants in VASP, 6 runs (101 to 104 atoms): 736 to 1,572 s each on 16 vCPUs (AMD EPYC, Intel Xeon).", "HSE06 levels in VASP, 4 runs (101 to 104 atoms): 252 to 406 s each on 16 vCPUs (AMD EPYC, Intel Xeon).", "r²SCAN optical spectrum in VASP, 4 runs (101 to 104 atoms): 604 to 1,037 s each on 16 vCPUs (AMD EPYC)."]}